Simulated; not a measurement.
{"formula": "Cd4TeSe2S", "space_group": "I-42m", "property": "point defect", "of": {"defect": "In on Cd's site"}, "method": {"name": "HSE06 supercell at one k-point, with the atoms held where r²SCAN+rVV10 left them after a search in PBEsol, and corrected for its size", "program": "VASP 6.6.1, with our DFT code for the band gap and the permittivities, and pydefect 0.10.1 for the correction"}, "notes": ["Charges from +1 to −1 were calculated, in a supercell of 48 atoms whose images lie 11.5 Å apart. There, at one mean-value k-point, away from Γ, VASP relaxed eleven defect structures with PBEsol, and then, with r²SCAN+rVV10, the best at each charge that the defect held. A relaxation stops, often at its first step in the second functional, once it is predicted to gain under 4 meV more in the first or 8 meV in the second, and that gain is counted. One that runs out of steps may have up to 50 meV left. The size correction (after Kumagai and Oba) uses a static permittivity of 10.0.", "Only the nearest neighbours are listed, so longer bonds may be left out.", "A shallow level's depth isn't the hybrid's own, since the model takes its mass and permittivity from the study in r²SCAN.", "The remaining notes are on the crystal's structure and ground state.", "Without spin–orbit coupling, a narrow gap in r²SCAN+rVV10 of a compound of Sb, Te, Hg or Tl can be too wide as well as too narrow.", "With spin–orbit coupling a gap in r²SCAN+rVV10 is usually too narrow, so it needn't be nearer the real one than the gap without."], "structure": {"cell": {"a": 6.148, "c": 12.239}, "sites": [["Cd", "8i", 0.2318, 0.2318, 0.6266], ["Te", "2a", 0, 0, 0], ["Se", "4d", 0, 0.5, 0.25], ["S", "2b", 0, 0, 0.5]], "relaxed_in": "r²SCAN+rVV10", "starting_structure": "a calculated one from the Alexandria database"}, "values": {"host_band_gap_eV": 1.56, "stable_charges": [1, 0], "transition_levels": [{"charges": "+1/0", "above_valence_band_eV": 1.54, "below_conduction_band_eV": 0.02, "kind": "shallow donor"}]}, "ground_state": {"method": "r²SCAN+rVV10", "program": "our DFT code", "energy_above_hull_meV_per_atom": 11, "magnetic_order": "none"}, "notes_on_the_results": {"notes": ["VASP then ran HSE06 on two of the defect's structures and on the perfect cell, with the atoms held. Those are the states that were stable in r²SCAN or might become so, and the hybrid hasn't tested any other charge. The valence-band top is the perfect cell's highest level, moved by r²SCAN's step from its k-point to the true top, and the gap of 1.6 eV is HSE06's by our DFT code. These values leave out spin–orbit coupling, which narrows the ground state's gap by 0.12 eV.", "As the Fermi level rises through the gap, the defect's charge goes from +1 to 0. (+1/0) is shallow: no deeper state of its electron was found, and a hydrogen-like model with a calculated band mass of 0.12 free-electron masses binds it by roughly 0.016 eV. No negative state was found to be stable in the gap.", "Counting from the valence-band top, the study from r²SCAN+rVV10's energies, in the same gap, has (+1/0) shallow, about 0.016 eV from the conduction-band bottom by a hydrogen-like model.", "At a charge of +1, it has 1 S at 2.50 Å, 2 Se at 2.61 Å and 1 Te at 2.75 Å, where Cd had 1 S at 2.54 Å, 2 Se at 2.65 Å and 1 Te at 2.80 Å."], "on_the_method": {"known_error": "Twenty donors' levels were 0.13 eV from measured ones on average, but the eight deeper than 0.1 eV were 0.3 off and the worst 1.2."}}, "run_times": {"this_property": ["Our DFT code, r²SCAN single point, 2 runs (8 atoms): 5 s (36 k-points) and 15 s (200 k-points) on 4 vCPUs (AMD EPYC).", "Our DFT code, r²SCAN single point with band energies, 2 runs (8 atoms, 36 k-points): 4 s (bands at 3 k-points) and 19 s (bands at 49 k-points) on 4 vCPUs.", "Our DFT code, HSE06 single point (8 atoms, 75 k-points): 49 s on 16 vCPUs (AMD EPYC).", "Our DFT code, r²SCAN single point with band energies (8 atoms, 75 k-points, bands at 4 k-points): 10 s on 4 vCPUs (AMD EPYC).", "Our DFT code, r²SCAN DFPT Γ-point phonons, permittivity and Born charges with their ground state (8 atoms, 5×5×5 k-mesh, 7×7×7 k-mesh for the density and further k-points of its own for the field's response): 66 s on 16 vCPUs (AMD EPYC).", "pydefect, finite-size charge corrections, 19 runs: 2 to 3 s each on 4 vCPUs (AMD EPYC), summing to 43 s.", "Its runs, timed or not, include those on the perfect crystal, and the semilocal search for the defect's structures."]}}